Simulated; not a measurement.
{"material": "amorphous SiO₂/largely crystalline HfO₂ with an oxide layer of 50% Sm and 50% Sr", "family": "dipole layers between amorphous silica and largely crystalline hafnia", "design": {"dopant": "Sm", "codopant": "Sr", "share": 50}, "added_cations_1e14_per_cm2": {"Sm": 3.63, "Sr": 3.63}, "method": "Learned potentials made this structure. NEP89 quenched the two films, and PET-MAD relaxed them, and then, with every mass set to 25 u, melted the middle of the stack at 5000 K, held it at 3200 K for 4.5 ps, cooled it to 1400 K in 9 ps and then to 100 K, and relaxed it. r²SCAN in our DFT code at 500 eV (PAW, Γ point, dipole correction) then relaxed it for up to 12 steps, towards 0.12 eV/Å. Atoms tagged 0 stayed where the potentials put them, and those tagged 2 moved as one body. The undoped stacks' and crystalline oxides' values were calculated beforehand in our DFT code, with the same PAW files. A threshold shift is the vacuum step of a blank, which is the same stack with a layer of HfO₂, less this stack's. The learned potential is poor for open 4f shells, so it melted Y in place of Sm, and only the DFT relaxation tells the two apart. There Sm is trivalent, with its 4f electrons held in the core, so their levels are left out of the gap.", "check_against_measurements": "This method missed its check: for six elements, differences between mean shifts were 0.32 V off, where 0.25 was allowed and predicting no change gives 0.44. That supports a large change's direction, and not its size. The other quantities are unchecked. No measured shift was compared for Sm. Measured with Sr alone, in other stacks: the most negative of five caps of unknown dose (Kirsch et al., Applied Physics Letters, 2008), whose shifts were 0.25 to 0.6 V in size (Sivasubramani et al., VLSI Symposium 2007).", "limits": "There is no silicon channel, gate metal or fixed charge, and the layer was put at the interface by hand. The potentials have no explicit long-range electrostatics. PET-MAD's energies favour large dipoles more than r²SCAN's do, so it probably exaggerates differences between layers. The slab's free faces can set its gap. The melt's height is fixed by an assumed volume for each oxide, which the added thickness mostly repeats.", "note": "This is one small glass. Its step scatters from glass to glass by 0.6 to 1.2 V, depending on the layer, so only the mean of many is a prediction. A state's shares are as our DFT code divides it among the atoms, and another division would give other shares.", "caution": "Some of these results are doubtful; see the notes after them.", "zero_of_the_shifts": "The blank only adds HfO₂ to HfO₂, which should shift nothing, yet its vacuum step lies 0.26 ± 0.05 V from that of the stack with no layer, for an unknown cause. So the zero of these shifts is unsure by about that much, and those from the blank were mostly more negative than the measured ones.", "threshold_shift_of_all_cells_V": {"mean": -0.923, "standard_error": 0.067, "cells": 128, "mean_from_the_stack_with_no_layer": -0.659}, "r2SCAN": {"vacuum_step_hafnia_less_silica_eV": -0.16, "slab_gap_eV": 3.553, "highest_filled_state_shares": {"O": 0.95, "Si": 0.03, "Hf": 0.0, "Sr": 0.02, "Sm": 0.0}, "lowest_empty_state_shares": {"O": 0.68, "Si": 0.31, "Hf": 0.0, "Sr": 0.01, "Sm": 0.01}, "threshold_shift_V": -1.694, "largest_force_left_eV_per_angstrom": 0.073, "dopants": {"Sm": {"effective_coordination_number": 5.97, "oxygen_bond_angstrom": 2.375, "share_of_its_oxygens_on_Si": 0.5, "share_of_its_oxygens_on_Hf": 0.44}, "Sr": {"effective_coordination_number": 5.62, "oxygen_bond_angstrom": 2.587, "share_of_its_oxygens_on_Si": 0.61, "share_of_its_oxygens_on_Hf": 0.33}}, "Si_O_Si_bridges": 42, "oxygens_on_one_Si": 12, "O_O_bonds": 0}, "structure_from_the_learned_potentials": {"cell_angstrom": [10.5, 10.5, 29.0], "elements": "O O O O O O O O O O Si O O Si O Si O Si Si Si O O Si O Si Si O O O O O O O O O Si Si Si Si O O O O Si Si Si Si O O O O O O Si O Si Si Si O Si Si O O O Si O O O O O O O Hf O O Hf O O O Hf Hf O Hf O Hf Hf Hf Hf O Hf O O Hf O O O Hf Hf Hf O O O O O O O O O O O O Hf Hf O Hf Hf O O O Hf O O Hf O O O O O Hf O O O O O O Hf O O Hf O O O O Hf O Sr Sm Sr O Sm O O O O Sm Sm Sr O O O O Sr", "tags": "000000101001100110010111001110000001011111110011010100101011101010111111111211222211112211212122112222211112221211221211111121212122122122112222111111111111111111", "positions_angstrom": [[5.554, 1.892, 6.139], [6.562, 4.452, 5.631], [10.26, 9.547, 7.576], [0.335, 1.472, 8.695], [4.855, 10.169, 7.503], [3.696, 0.195, 5.163], [9.3, 4.185, 11.869], [0.95, 10.071, 5.25], [3.337, 9.205, 10.049], [6.982, 8.707, 7.604], [5.445, 3.518, 6.433], [1.361, 4.22, 13.79], [4.637, 7.211, 11.035], [2.313, 3.588, 6.067], [0.058, 5.784, 7.842], [4.675, 6.414, 9.578], [4.67, 9.822, 19.602], [0.138, 5.9, 6.227], [1.889, 1.726, 8.299], [2.934, 4.29, 13.323], [4.656, 7.613, 8.408], [1.503, 7.233, 9.695], [0.343, 5.46, 14.33], [7.853, 3.745, 9.679], [2.177, 0.62, 5.623], [10.296, 10.442, 8.905], [6.807, 3.704, 12.215], [4.464, 9.404, 12.439], [8.531, 1.804, 11.468], [8.821, 9.131, 5.546], [3.919, 3.954, 5.975], [5.776, 3.847, 8.023], [0.394, 7.495, 5.878], [2.238, 0.575, 7.231], [6.264, 9.827, 5.363], [4.659, 8.876, 10.931], [7.304, 8.705, 5.991], [2.871, 9.55, 13.006], [0.465, 5.985, 9.412], [9.351, 4.987, 14.843], [8.939, 10.395, 9.79], [6.132, 5.735, 9.801], [2.904, 3.888, 11.717], [2.646, 3.975, 10.12], [7.601, 5.665, 6.073], [6.919, 4.729, 8.827], [8.663, 0.082, 11.476], [3.648, 5.704, 13.574], [7.612, 5.646, 7.695], [3.639, 5.151, 9.485], [9.173, 5.46, 5.626], [10.044, 10.257, 12.216], [2.057, 3.175, 7.614], [10.387, 9.056, 6.034], [0.97, 9.837, 9.818], [5.102, 0.3, 6.019], [5.213, 3.078, 14.994], [5.566, 8.991, 8.369], [1.159, 4.587, 9.889], [1.846, 8.658, 10.403], [8.025, 3.318, 11.246], [7.103, 7.134, 5.536], [4.563, 3.168, 16.453], [1.957, 2.213, 5.2], [9.274, 5.859, 11.894], [1.336, 4.87, 5.717], [5.834, 9.369, 9.929], [7.873, 6.433, 12.373], [2.469, 0.561, 13.187], [9.672, 6.267, 10.344], [2.647, 2.333, 9.701], [7.422, 9.946, 12.23], [10.265, 1.517, 16.031], [3.894, 3.157, 13.993], [4.955, 4.632, 19.795], [1.353, 7.293, 22.305], [0.583, 10.29, 15.868], [8.272, 4.47, 19.967], [8.352, 5.927, 23.781], [10.103, 4.628, 23.41], [4.855, 2.044, 22.308], [4.855, 5.924, 23.777], [9.91, 5.804, 19.616], [8.348, 1.518, 20.096], [1.449, 2.906, 18.296], [8.353, 8.206, 17.913], [6.601, 9.876, 23.407], [6.605, 4.631, 23.408], [8.542, 2.718, 16.45], [6.469, 0.525, 19.71], [6.601, 8.404, 22.015], [1.321, 6.563, 20.026], [1.352, 2.042, 22.309], [1.408, 1.906, 20.173], [1.351, 8.733, 23.83], [8.35, 0.675, 23.784], [6.678, 5.706, 19.613], [10.337, 0.335, 19.745], [10.1, 9.878, 23.408], [3.104, 3.154, 22.023], [10.103, 3.154, 22.022], [8.35, 8.734, 23.827], [4.856, 3.484, 23.834], [1.554, 9.82, 19.629], [10.371, 4.08, 18.671], [2.862, 4.254, 18.567], [6.248, 4.378, 14.786], [4.849, 0.675, 23.78], [10.103, 8.404, 22.018], [3.102, 8.405, 22.018], [4.85, 1.843, 20.201], [8.352, 7.292, 22.303], [3.238, 5.954, 19.579], [8.258, 8.204, 15.929], [4.852, 7.292, 22.303], [3.104, 4.628, 23.41], [9.182, 6.362, 17.814], [1.353, 5.923, 23.778], [4.543, 9.08, 16.482], [8.353, 3.008, 18.443], [6.532, 1.893, 18.294], [10.15, 1.575, 18.177], [5.04, 8.364, 18.227], [3.588, 6.913, 17.827], [8.353, 3.485, 23.834], [8.287, 7.103, 20.145], [10.1, 5.875, 21.822], [9.548, 9.342, 18.891], [8.353, 2.041, 22.31], [3.212, 1.615, 18.156], [1.352, 3.482, 23.837], [3.095, 0.626, 21.823], [6.852, 9.517, 18.45], [3.103, 5.877, 21.823], [10.098, 0.626, 21.824], [3.077, 0.487, 19.79], [4.852, 8.732, 23.831], [6.6, 0.626, 21.823], [4.872, 3.145, 18.412], [4.904, 7.145, 20.132], [1.35, 0.674, 23.782], [6.604, 5.876, 21.82], [6.605, 3.155, 22.02], [3.101, 9.879, 23.408], [6.547, 6.991, 17.925], [10.496, 8.701, 14.192], [8.029, 2.99, 14.238], [0.697, 1.88, 12.253], [6.107, 1.77, 14.693], [7.493, 5.953, 16.027], [1.221, 6.482, 15.199], [5.821, 7.004, 14.727], [6.764, 4.388, 17.923], [1.893, 8.622, 12.024], [3.512, 7.102, 15.476], [5.883, 5.76, 12.924], [6.461, 9.461, 14.412], [2.795, 8.812, 14.418], [9.795, 1.868, 14.163], [1.385, 2.565, 16.342], [10.48, 6.3, 12.903], [2.976, 0.572, 15.776]]}, "structure_after_r2SCAN": {"cell_angstrom": [10.5, 10.5, 29.0], "elements": "O O O O O O O O O O Si O O Si O Si O Si Si Si O O Si O Si Si O O O O O O O O O Si Si Si Si O O O O Si Si Si Si O O O O O O Si O Si Si Si O Si Si O O O Si O O O O O O O Hf O O Hf O O O Hf Hf O Hf O Hf Hf Hf Hf O Hf O O Hf O O O Hf Hf Hf O O O O O O O O O O O O Hf Hf O Hf Hf O O O Hf O O Hf O O O O O Hf O O O O O O Hf O O Hf O O O O Hf O Sr Sm Sr O Sm O O O O Sm Sm Sr O O O O Sr", "tags": "000000101001100110010111001110000001011111110011010100101011101010111111111211222211112211212122112222211112221211221211111121212122122122112222111111111111111111", "positions_angstrom": [[5.554, 1.892, 6.139], [6.562, 4.452, 5.631], [10.26, 9.547, 7.576], [0.335, 1.472, 8.695], [4.855, 10.169, 7.503], [3.696, 0.195, 5.163], [9.332, 4.196, 11.81], [0.95, 10.071, 5.25], [3.348, 9.246, 10.015], [6.982, 8.707, 7.604], [5.445, 3.518, 6.433], [1.423, 4.192, 13.691], [4.607, 7.222, 10.992], [2.313, 3.588, 6.067], [0.058, 5.784, 7.842], [4.672, 6.409, 9.554], [4.861, 9.955, 19.484], [0.138, 5.9, 6.227], [1.889, 1.726, 8.299], [2.995, 4.283, 13.255], [4.656, 7.613, 8.408], [1.547, 7.243, 9.644], [0.446, 5.455, 14.233], [7.924, 3.745, 9.587], [2.177, 0.62, 5.623], [10.296, 10.442, 8.905], [6.818, 3.696, 12.054], [4.489, 9.4, 12.411], [8.609, 1.823, 11.418], [8.821, 9.131, 5.546], [3.919, 3.954, 5.975], [5.776, 3.847, 8.023], [0.394, 7.495, 5.878], [2.238, 0.575, 7.231], [6.264, 9.827, 5.363], [4.658, 8.89, 10.902], [7.304, 8.705, 5.991], [2.899, 9.57, 12.962], [0.505, 5.992, 9.395], [9.467, 4.964, 14.723], [8.922, 10.396, 9.753], [6.131, 5.726, 9.816], [3.008, 3.876, 11.653], [2.68, 3.97, 10.081], [7.601, 5.665, 6.073], [6.919, 4.729, 8.827], [8.678, 0.09, 11.441], [3.668, 5.708, 13.5], [7.612, 5.646, 7.695], [3.652, 5.148, 9.414], [9.173, 5.46, 5.626], [10.059, 10.228, 12.156], [2.057, 3.175, 7.614], [10.387, 9.056, 6.034], [0.974, 9.836, 9.805], [5.102, 0.3, 6.019], [5.28, 3.145, 14.926], [5.566, 8.991, 8.369], [1.195, 4.595, 9.884], [1.869, 8.664, 10.376], [8.079, 3.323, 11.155], [7.103, 7.134, 5.536], [4.67, 3.396, 16.381], [1.957, 2.213, 5.2], [9.354, 5.87, 11.855], [1.336, 4.87, 5.717], [5.85, 9.366, 9.92], [7.988, 6.49, 12.354], [2.524, 0.593, 13.075], [9.706, 6.288, 10.302], [2.658, 2.319, 9.682], [7.404, 10.036, 12.19], [10.435, 1.569, 15.957], [3.956, 3.161, 13.935], [5.157, 4.757, 19.696], [1.553, 7.415, 22.18], [0.722, 10.327, 15.888], [8.482, 4.591, 19.843], [8.553, 6.049, 23.656], [10.303, 4.75, 23.285], [5.055, 2.166, 22.183], [5.055, 6.046, 23.652], [10.117, 5.926, 19.48], [8.535, 1.656, 19.972], [1.642, 3.026, 18.16], [8.537, 8.334, 17.78], [6.801, 9.998, 23.282], [6.806, 4.753, 23.283], [8.696, 2.742, 16.352], [6.661, 0.652, 19.58], [6.802, 8.526, 21.89], [1.516, 6.687, 19.92], [1.552, 2.164, 22.184], [1.61, 2.035, 20.044], [1.552, 8.855, 23.705], [8.551, 0.797, 23.66], [6.878, 5.836, 19.51], [10.538, 0.447, 19.634], [10.301, 10.0, 23.283], [3.304, 3.275, 21.899], [10.303, 3.276, 21.897], [8.55, 8.855, 23.702], [5.056, 3.606, 23.709], [1.75, 9.953, 19.459], [10.569, 4.218, 18.512], [3.042, 4.371, 18.494], [6.328, 4.399, 14.64], [5.05, 0.796, 23.655], [10.303, 8.526, 21.893], [3.303, 8.527, 21.893], [5.042, 1.97, 20.08], [8.552, 7.414, 22.178], [3.429, 6.065, 19.495], [8.418, 8.349, 15.789], [5.052, 7.414, 22.178], [3.304, 4.75, 23.285], [9.394, 6.51, 17.689], [1.554, 6.045, 23.653], [4.718, 9.197, 16.384], [8.558, 3.113, 18.343], [6.707, 2.015, 18.172], [10.344, 1.704, 18.084], [5.228, 8.492, 18.133], [3.762, 7.044, 17.771], [8.554, 3.607, 23.71], [8.484, 7.219, 20.022], [10.3, 5.997, 21.697], [9.688, 9.48, 18.805], [8.553, 2.163, 22.185], [3.411, 1.741, 18.027], [1.552, 3.604, 23.712], [3.295, 0.748, 21.698], [7.03, 9.648, 18.317], [3.303, 5.999, 21.699], [10.299, 0.748, 21.7], [3.266, 0.619, 19.666], [5.052, 8.854, 23.706], [6.8, 0.748, 21.699], [5.059, 3.278, 18.326], [5.11, 7.268, 20.021], [1.55, 0.795, 23.657], [6.805, 5.998, 21.695], [6.806, 3.277, 21.896], [3.301, 10.001, 23.283], [6.74, 7.127, 17.827], [10.565, 8.747, 14.213], [8.126, 2.935, 14.103], [0.763, 1.85, 12.128], [6.115, 1.784, 14.693], [7.628, 5.99, 15.913], [1.293, 6.467, 15.129], [5.895, 7.058, 14.633], [6.96, 4.512, 17.816], [1.933, 8.614, 11.994], [3.602, 7.117, 15.439], [5.918, 5.794, 12.768], [6.538, 9.518, 14.421], [2.808, 8.888, 14.396], [9.947, 1.78, 14.074], [1.555, 2.631, 16.213], [10.604, 6.292, 12.809], [3.132, 0.631, 15.692]]}, "notes_on_the_results": {"known_limit": "Where our DFT code holds a lanthanide's 4f shell in the core, it uses pslibrary's PAW files with an added f projector. That projector was set by agreement with VASP, so a repeat in VASP isn't wholly independent. "}, "run_times": ["melt and quench of 2 cells with the learned potential PET-MAD, 64 runs (162 atoms): 2,085 to 5,682 s each on 4 vCPUs (AMD EPYC, Intel Xeon).", "r²SCAN relaxation in our DFT code, 128 runs (162 atoms): 158 to 825 s each on 16 vCPUs (AMD EPYC, Intel Xeon).", "HSE06 single point in our DFT code, 4 runs (162 atoms): 717 to 1,024 s each on 16 vCPUs (Intel Xeon)."]}